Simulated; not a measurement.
{"subject": "Diffusion of one Mo adatom on Cu(111) with Cr in a quarter of its top layer", "series": ["Adatoms on Cu(111) with Cr in a quarter of its top layer, in which the adatom changes", "Mo adatoms on Cu(111), with a solute in a quarter of its top layer, in which the solute changes"], "substrate": "The cell has Cr₄Cu₆₀ and one adatom, in 10.08 × 10.08 Å at 60°, and is 21.7 Å high. It was cut from the fcc crystal (a = 3.564 Å in PBEsol), with close-packed rows along x, and its lowest 32 atoms are held. The added element's arrangement is a chosen model, p(2×2), and wasn't compared with others, such as mixed, clustered or misfitted ones. In PBEsol the slab's moments of over 0.3 μB are all parallel. The clean slab was relaxed in each semilocal method, also from one random shake, which found nothing lower by over 0.02 eV. No other reconstruction was tried, whatever the real face does.", "method": {"PBEsol": "Plane-wave PAW in the DFT code, with a cutoff of 420 eV (the middle of a smooth one), 3 × 3 k-points centred on Γ, Gaussian smearing of 0.15 eV extrapolated to zero, and a dipole correction. Spin is collinear, with a free moment. Each site and saddle is converged to 0.03 eV/Å on DFT's own forces, and each saddle's DFT curvature along its path is negative or nearly zero, unless a doubt says otherwise. Forces had an SCF tolerance of 1e-6 eV an atom, which is looser than the default. Each energy had the default, and the program's search for lower electronic states. In a magnetic slab that search keeps the order of the slab's moments.", "r²SCAN+rVV10": "Converged in the same way at its own lattice constant (-0.1%), with a cutoff of 510 eV. PBEsol's points didn't give its barriers, so it had a search of its own, from those paths.", "RPBE": "Converged in the same way at its own lattice constant (+3.1%), with a cutoff of 420 eV. PBEsol's points didn't give its barriers, so it had a search of its own, from those paths.", "search": "The learned potential PET-OMat-S v1.0.0, corrected to this case's 63 PBEsol points, proposed the structures. From 10 unlike places it found 2 sites and traced 3 paths between sites, and 6 exchanges with one surface atom, of which DFT followed the lowest if it came within about 0.6 eV of the hops. Every energy here is DFT's, but which sites a saddle joins, and the stability of each point in other directions, rest on that corrected potential.", "left_out": "The energies have no zero-point or thermal part, and no spin–orbit coupling. The cell is neutral, and the surface has no defects but those named."}, "known_errors": ["No measurement on a strained, capped, alloyed or partly covered metal was compared. Against 87 measured barriers on flat faces, mostly of metals, r²SCAN+rVV10's median error is 26% (0.08 eV), more often too high than too low, which misses our mark of 20%. Between cases that share an adatom or a substrate and differ by over 0.1 eV, it has the right order in 169 of 186 pairs, with a mean error of 47% of the mean difference. The measurements have errors too, and those of different laboratories sometimes differ severalfold. On the 67 that all three have, the median errors are 25% in r²SCAN+rVV10, 26% in PBEsol and 19% in RPBE.", "Against 26 measured adsorption energies of metal atoms, nearly all on metals, r²SCAN+rVV10's median error is 26% (0.53 eV; always guessing the measured median gives 15%), and it binds too strongly in 21. That misses our mark of 10%.", "A harder search from other starts, begun on another potential, was made for 24 random cases of this sort. It changed none of 31 barriers by over 0.03 eV, and 2 more had a value in only one of the searches. Rearranged structures are only met by chance, and it met one over 0.1 eV below the usual search's lowest in 1 of those cases. In one its lowest site was 1.6 eV (20%) higher.", "In 15 random cases on flat metals, two more layers with a finer k-mesh and more vacuum changed barriers by a mean of 0.01 eV (2% of their mean size) and at most 0.03 eV, and adsorption energies by a mean of 0.04 eV (1% or less of their mean size) and at most 0.14 eV. In 1 case the larger cell gave no barrier. In one more the two cells' lowest sites were unlike structures, 2.8 eV apart.", "In 11 random cases on flat metals, a wider cell changed barriers by a mean of 0.01 eV (3% of their mean size) and at most 0.07 eV, and adsorption energies by a mean of 0.04 eV (1% of their mean size) and at most 0.11 eV. In one more the two cells' lowest sites were unlike structures, 1.1 eV apart."], "meanings": "An adsorption energy is from the clean slab and the free atom, and is negative where the atom binds. A barrier for hopping is the highest saddle on the lowest route that was found from the adatom's lowest site to a copy of it, less that site's energy. A structure counts as rearranged, and not as a site, if an atom of the slab has left its place, or if the adatom lies over 2 Å below where it would touch the slab from above (by covalent radii). In an exchange the adatom takes a surface atom's place, and that atom becomes the adatom. Its barrier also counts from the lowest site.", "doubts": ["Some of these results are doubtful; see the notes after them."], "energies_eV": {"barrier for hopping, in the easiest direction": {"PBEsol": 1.346, "r²SCAN+rVV10": 0.15, "RPBE": 0.778}, "barrier for exchange with a surface atom": {"PBEsol": 1.41, "RPBE": 1.143}, "adsorption energy": {"PBEsol": -4.895, "r²SCAN+rVV10": -3.176, "RPBE": -3.301}}, "agreement_between_methods": ["The barrier for hopping spans 1.196 eV among these 3 methods, or 158% of their mean size.", "The adsorption energy spans 1.719 eV among these 3 methods, or 45% of their mean size.", "Of the easiest hop and exchange, the easiest hop is lower in PBEsol and RPBE.", "They agree on the sign of each energy that more than one of them gives."], "rates_per_second": {"about": "At 25, 100, 250 and 400 °C, for crossing one copy of that saddle from the site that its barrier counts from, by transition-state theory with no tunnelling or recrossing. Every method takes PBEsol's prefactors, which treat the adatom alone, on a held slab, as a quantum harmonic oscillator. The prefactors haven't been checked against measurements, and an error of 0.1 eV in a barrier changes a rate 49-fold at 25 °C and 5.6-fold at 400 °C.", "hopping, in the easiest direction": {"prefactor": "2.4e12, 2.3e12, 2.3e12, 2.3e12 (from vibrations of 1.4, 2.5 and 8.3 THz at the site, and 2.7 and 4.8 THz across the saddle)", "note": "The barrier is under 3 kT from 400 °C in r²SCAN+rVV10. The motion is then no longer by separate hops, and the rate is only a scale.", "PBEsol": "4.2e-11, 1.5e-6, 2.5e-1, 1.9e2", "r²SCAN+rVV10": "6.9e9, 2.2e10, 8.2e10, 1.7e11", "RPBE": "1.7e-1, 7.2e1, 7.3e4, 3.4e6", "fastest_over_slowest": "1.6e20, 1.4e16, 3.3e11, 9.0e8"}, "exchange with a surface atom": {"prefactor": "2.4e12, 2.3e12, 2.3e12, 2.3e12 (assumed to be that for hopping in the easiest direction, so these rates may be tenfold off or more)", "PBEsol": "3.5e-12, 2.1e-7, 6.0e-2, 6.3e1", "RPBE": "1.1e-7, 8.5e-4, 2.2e1, 6.3e3", "fastest_over_slowest": "3.3e4, 4.0e3, 3.7e2, 1.0e2"}}, "routes_in_PBEsol": {"barrier for hopping, in the easiest direction": "Routes of this height span the whole plane. On the corrected potential one of them has 3 moves, of 4.1, 0.5 and 0.5 Å, and advances by (-2.5, -4.4) Å.", "barrier for exchange with a surface atom": "On the corrected potential the Cr atom that is pushed out ends 1.6 Å from where the adatom was."}, "sites_and_saddles_in_PBEsol": {"lowest site": {"place": "0.5 Å from the site atop an atom", "nearest_neighbours_A": "1 Cr at 1.87", "height_over_the_clean_slab's_outermost_atom_A": 1.47, "most_displaced_atom_of_the_slab": "Cr, by 0.30 Å", "adatom's_Bader_charge_e": 0.28, "adatom's_Hirshfeld_moment_muB_along_the_top_layer's": -0.48, "change_in_the_work_function_eV": -0.47, "atoms_around_the_adatom_A": "Mo 0.00 0.00 0.00; Cr 0.53 0.30 -1.77; Cu -2.05 0.25 -1.59; Cu -0.80 -1.91 -1.58; Cu -0.78 2.42 -1.54; Cu 1.71 -1.89 -1.54; Cu 1.72 2.45 -1.58; Cu 2.99 0.26 -1.58; Cu -0.81 -0.47 -3.72; Cu 0.46 1.77 -3.72; Cu 1.77 -0.49 -3.72; Cu -3.32 -1.92 -1.61"}, "saddle of the hop": {"energy_over_the_lowest_site_eV": 1.346, "place": "0.4 Å from an hcp hollow (above an atom of the second layer)", "nearest_neighbours_A": "1 Cu at 2.38, 2 Cu at 2.52", "height_over_the_clean_slab's_outermost_atom_A": 1.68, "most_displaced_atom_of_the_slab": "Cu, by 0.25 Å", "adatom's_Bader_charge_e": 0.26, "adatom's_Hirshfeld_moment_muB_along_the_top_layer's": -3.07, "change_in_the_work_function_eV": -0.63, "adatom's_rough_share_of_the_motion_along_the_path": 0.7, "atoms_around_the_adatom_A": "Mo 0.00 0.00 0.00; Cu -1.08 0.62 -2.03; Cu 0.36 -1.69 -1.84; Cu 1.64 0.53 -1.84; Cr 0.31 2.62 -1.49; Cr -2.11 -1.58 -1.50; Cr 2.86 -1.65 -1.63; Cu 0.32 -0.18 -3.90; Cu -3.50 0.53 -1.85; Cu -2.21 2.76 -1.85"}, "saddle of the exchange": {"energy_over_the_lowest_site_eV": 1.41, "nearest_neighbours_A": "1 Cr at 1.83", "height_over_the_clean_slab's_outermost_atom_A": 1.47, "most_displaced_atom_of_the_slab": "Cr, by 1.67 Å, with its neighbours 1 Mo at 1.83 Å", "adatom's_Bader_charge_e": 0.24, "adatom's_Hirshfeld_moment_muB_along_the_top_layer's": -0.73, "change_in_the_work_function_eV": -0.56, "adatom's_rough_share_of_the_motion_along_the_path": 0.44, "atoms_around_the_adatom_A": "Mo 0.00 0.00 0.00; Cr 1.58 0.91 -0.10; Cu -1.81 0.41 -1.71; Cu -0.55 -1.78 -1.71; Cu -0.39 2.43 -1.47; Cu 1.92 -1.56 -1.47; Cu -0.48 -0.29 -3.68; Cu 2.07 2.64 -1.72; Cu 3.33 0.47 -1.72; Cu -3.06 -1.78 -1.63; Cu 0.76 1.87 -3.66; Cu 2.00 -0.28 -3.66"}, "end of the exchange": {"nearest_neighbours_A": "1 Cr at 2.01", "height_over_the_clean_slab's_outermost_atom_A": 0.01, "most_displaced_atom_of_the_slab": "Cr, by 2.00 Å, with its neighbours 1 Mo at 2.01 Å", "place": "in the place of the atom that it pushed out", "adatom's_Bader_charge_e": 0.29, "adatom's_Hirshfeld_moment_muB_along_the_top_layer's": 0.76, "change_in_the_work_function_eV": -0.6, "atoms_around_the_adatom_A": "Mo 0.00 0.00 0.00; Cr 1.00 0.56 1.65; Cu 1.29 -2.18 -0.11; Cu -1.24 2.21 -0.12; Cu -2.54 0.01 -0.14; Cu -1.26 -2.20 -0.14; Cu 1.28 2.25 -0.17; Cu 2.59 -0.01 -0.17; Cu -1.26 -0.73 -2.22; Cu 0.01 1.47 -2.22; Cu 1.28 -0.73 -2.22; Cu -2.50 1.46 -2.19; Cu 0.02 -2.90 -2.19; Cu 2.53 1.46 -2.21"}, "other site 1": {"energy_over_the_lowest_site_eV": 0.02, "place": "0.4 Å from the site atop an atom", "nearest_neighbours_A": "1 Cr at 1.87", "height_over_the_clean_slab's_outermost_atom_A": 1.47, "most_displaced_atom_of_the_slab": "Cr, by 0.34 Å", "adatom's_Bader_charge_e": 0.28, "adatom's_Hirshfeld_moment_muB_along_the_top_layer's": -0.53, "change_in_the_work_function_eV": -0.45, "atoms_around_the_adatom_A": "Mo 0.00 0.00 0.00; Cr -0.43 -0.23 -1.80; Cu 2.13 -0.21 -1.57; Cu 0.87 1.97 -1.56; Cu 0.88 -2.35 -1.54; Cu -1.61 1.96 -1.54; Cu -1.65 -2.38 -1.57; Cu -2.90 -0.22 -1.57; Cu 0.91 -0.96 -3.72; Cu -0.39 1.29 -3.72"}}, "in_the_other_searches": {"r²SCAN+rVV10": {"lowest site": {"place": "0.4 Å from the site atop an atom", "nearest_neighbours_A": "1 Cr at 1.99", "size_of_the_adatom's_moment_muB": 2.52}, "saddle of the easiest hop": {"place": "0.3 Å from a bridge", "nearest_neighbours_A": "1 Cr at 2.42, 1 Cu at 2.50, 1 Cu at 2.51", "size_of_the_adatom's_moment_muB": 3.47}}, "RPBE": {"lowest site": {"place": "0.4 Å from the site atop an atom", "nearest_neighbours_A": "1 Cr at 1.94", "size_of_the_adatom's_moment_muB": 1.65}, "saddle of the easiest hop": {"place": "an hcp hollow (above an atom of the second layer)", "nearest_neighbours_A": "1 Cu at 2.54, 2 Cu at 2.58", "size_of_the_adatom's_moment_muB": 3.65}}}, "clean_surface": {"work_function_eV": {"PBEsol": 4.72, "r²SCAN+rVV10": 4.65, "RPBE": 4.41}, "top_layer's_d_band_centre_from_the_Fermi_level_eV": {"PBEsol": {"Cr": 0.4, "Cu": -2.69}}, "largest_Hirshfeld_moment_of_an_atom_muB": {"PBEsol": 3.6, "r²SCAN+rVV10": 3.91, "RPBE": 3.83}}, "free_atom": {"moment_muB": {"PBEsol": 6.0, "r²SCAN+rVV10": 6.0, "RPBE": 6.0}}, "notes_on_the_results": {"doubts": ["The search in PBEsol and RPBE ended with a site or path that DFT hadn't converged and that might change a barrier.", "The separate search in r²SCAN+rVV10 and RPBE gave a lower barrier for hopping in the easiest direction. Its saddle isn't quite PBEsol's, so the difference may be a missed path's, and not the functional's.", "The separate search in RPBE gave a lower barrier for exchange with a surface atom. Its saddle isn't quite PBEsol's, so the difference may be a missed path's, and not the functional's.", "The methods give the adatom unlike spins at its lowest site, with 0.5 μB in PBEsol, 2.5 μB in r²SCAN+rVV10 and 1.6 μB in RPBE."]}, "run_times": ["r²SCAN+rVV10 relaxation of a bulk metal in the DFT code (1 atoms): 8 s on 8 vCPUs (AMD EPYC).", "r²SCAN+rVV10 relaxation of a clean slab (64 atoms): 335 s on 16 vCPUs (AMD EPYC).", "PBEsol relaxation of a bulk metal in the DFT code (1 atoms): 7 s on 8 vCPUs (AMD EPYC).", "PBEsol relaxation of a clean slab, 2 runs (64 atoms): 41 to 304 s each on 16 vCPUs (Intel Xeon).", "search for sites and paths on the learned potential PET-OMat-S v1.0.0 (65 atoms): 215 s on 8 vCPUs (AMD EPYC).", "PBEsol single points that steer the search in the DFT code, 12 runs (65 atoms): 140 to 670 s each on 16 vCPUs (AMD EPYC, AMD EPYC 9R45, Intel Xeon, Intel Xeon 6975P-C).", "search for sites and paths on the learned potential PET-OMat-S v1.0.0, corrected to the DFT points so far, 47 runs (65 atoms): 111 to 633 s each on 8 vCPUs (AMD EPYC, Intel Xeon).", "PBEsol points that settle a minimum, and its search for lower states, in the DFT code, 5 runs (65 atoms): 1,134 to 2,550 s each on 16 vCPUs (AMD EPYC, Intel Xeon, Intel Xeon 6975P-C).", "PBEsol points that settle a saddle, and its search for lower states, in the DFT code, 5 runs (65 atoms): 1,055 to 3,708 s each on 16 vCPUs (AMD EPYC, AMD EPYC 9755, Intel Xeon 6975P-C).", "PBEsol single point of a clean slab, with the search for lower states, in the DFT code (64 atoms): 142 s on 16 vCPUs (AMD EPYC).", "PBEsol states of a free atom in the DFT code (1 atoms): 10 s on 8 vCPUs (AMD EPYC).", "PBEsol single points for the adatom's vibrations in the DFT code, 2 runs (65 atoms): 265 to 372 s each on 16 vCPUs (AMD EPYC, AMD EPYC 9755).", "r²SCAN+rVV10 single point of a clean slab, with the search for lower states, in the DFT code (64 atoms): 388 s on 16 vCPUs (Intel Xeon).", "r²SCAN+rVV10 states of a free atom in the DFT code (1 atoms): 32 s on 8 vCPUs (AMD EPYC).", "r²SCAN+rVV10 points that settle a minimum, and its search for lower states, in the DFT code, 5 runs (65 atoms): 1,450 to 2,960 s each on 16 vCPUs (AMD EPYC, Intel Xeon, Intel Xeon 6975P-C).", "r²SCAN+rVV10 points that settle a saddle, and its search for lower states, in the DFT code, 9 runs (65 atoms): 671 to 4,118 s each on 16 vCPUs (AMD EPYC, Intel Xeon).", "r²SCAN+rVV10 single points that steer the search in the DFT code, 5 runs (65 atoms): 270 to 1,343 s each on 16 vCPUs (AMD EPYC, Intel Xeon).", "RPBE relaxation of a bulk metal in the DFT code (1 atoms): 6 s on 8 vCPUs (AMD EPYC).", "RPBE relaxation of a clean slab, 2 runs (64 atoms): 44 to 159 s each on 16 vCPUs (AMD EPYC).", "RPBE single point of a clean slab, with the search for lower states, in the DFT code (64 atoms): 139 s on 16 vCPUs (AMD EPYC).", "RPBE states of a free atom in the DFT code (1 atoms): 9 s on 8 vCPUs (AMD EPYC).", "RPBE points that settle a minimum, and its search for lower states, in the DFT code, 7 runs (65 atoms): 716 to 2,312 s each on 16 vCPUs (AMD EPYC, Intel Xeon).", "RPBE points that settle a saddle, and its search for lower states, in the DFT code, 6 runs (65 atoms): 833 to 7,430 s each on 16 vCPUs (AMD EPYC, Intel Xeon).", "RPBE single points that steer the search in the DFT code, 8 runs (65 atoms): 179 to 1,326 s each on 16 vCPUs (AMD EPYC, Intel Xeon).", "RPBE points that settle a saddle, and its search for lower states, in the DFT code, 6 runs (65 atoms): 71 to 240 s each on one H100.", "PBEsol single points for the adatom's vibrations in the DFT code, 2 runs (65 atoms): 27 to 34 s each on one H100.", "r²SCAN+rVV10 points that settle a saddle, and its search for lower states, in the DFT code, 7 runs (65 atoms): 46 to 226 s each on one H100.", "r²SCAN+rVV10 points that settle a minimum, and its search for lower states, in the DFT code, 3 runs (65 atoms): 81 to 163 s each on one H100.", "r²SCAN+rVV10 single points that steer the search in the DFT code, 5 runs (65 atoms): 15 to 36 s each on one H100.", "RPBE points that settle a minimum, and its search for lower states, in the DFT code, 5 runs (65 atoms): 53 to 99 s each on one H100.", "RPBE single points that steer the search in the DFT code, 8 runs (65 atoms): 15 to 26 s each on one H100."]}